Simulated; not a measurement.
{"formula": "BaEr2ZnO5", "space_group": "Pnma", "property": "the electronic and static permittivities, Born charges and optical vibrations at Γ", "method": {"name": "the dielectric response, starting from the crystal as relaxed in r²SCAN0", "program": "our DFT code", "run_in": "r²SCAN0", "as_run": ["Our DFT code calculated the response to a field and the vibrations at Γ by perturbation theory in r²SCAN0, for the relaxed crystal. The force constants come from a coarser k-mesh than usual, and are corrected by the change that r²SCAN shows between the two."], "by_quantity": ["birefringence: r²SCAN0, of the electrons alone, at long wavelengths; in size", "refractive index: r²SCAN0, of the electrons alone, at long wavelengths"], "in_general": "Perturbation theory gives the electronic permittivity and, except in most magnets, the Born charges. Where it can't take the ground state's functional, another stands in. Harmonic vibrations give the ions' part. Against measurements, r²SCAN's electronic permittivity was typically 5% off (HSE06's 2%), at worst 31% high or 66% low, and the top frequency 3%. Across 120 crystals, r²SCAN's static permittivity was typically 4% off below 20, and 21% above. Our DFT code gives the electrons' response and force constants. A repeat uses VASP. Our own scripts take slopes where runs give only forces or Berry phases, impose symmetry and sum rules, find the modes, and apply Gonze and Lee's formulas.", "caveats": ["Our PAW files hold the 4f electrons of Er in the core, as those of a trivalent ion, so its 4f moments and levels are left out unless a method treats that shell by name."]}, "notes": ["Our DFT code calculated the response to a field and the vibrations at Γ by perturbation theory in r²SCAN0, for the relaxed crystal. The force constants come from a coarser k-mesh than usual, and are corrected by the change that r²SCAN shows between the two."], "structure": {"cell": {"a": 12.168, "b": 5.637, "c": 6.973}, "sites": [["Ba", "4c", 0.1008, 0.25, 0.0776], ["Er", "4c", 0.208, 0.25, 0.6211], ["Er", "4c", 0.4257, 0.25, 0.9003], ["Zn", "4c", 0.3493, 0.25, 0.3095], ["O", "4c", 0.3983, 0.25, 0.5771], ["O", "8d", 0.066, 0.5017, 0.6645], ["O", "8d", 0.2249, 0.0005, 0.3604]], "relaxed_in": "r²SCAN0", "starting_structure": "a measured one from the Crystallography Open Database"}, "values": {"electronic_permittivity": 3.79, "static_permittivity": 16.9, "refractive_index": 1.947, "birefringence": 0.013, "lowest_optical_vibration_at_Γ_in_cm⁻¹": 56, "highest_vibration_at_Γ_without_the_longitudinal_shift_in_cm⁻¹": 639, "highest_vibration_at_Γ_with_the_longitudinal_shift_in_cm⁻¹": 639}, "notes_on_the_results": {"notes": ["Electronic permittivity ε∞, with the ions held: 3.81 along a, 3.79 along b and 3.77 along c, with a mean of 3.79. Well below the gap and above the vibrations, the mean gives a refractive index of 1.947, and the birefringence is 0.013.", "Born charges in e, as means over directions, with their range over an element's sites: Ba +2.74, Er +3.65 to +3.74, Zn +2.09, O −2.47 to −2.41.", "Static permittivity, with the ions free and the cell held: 16.0 along a, 18.0 along b and 16.6 along c, with a mean of 16.9. Of the 13.1 that the ions add to the mean, 1.84 comes from the vibration at 291 cm⁻¹ (kinetic energy 79% O and 12% Er), 1.72 from that at 307 cm⁻¹ (79% O and 16% Zn) and 1.68 from that at 234 cm⁻¹ (90% O). The lowest vibration that adds 0.1 or more is at 76 cm⁻¹ (71% Ba and 25% Er), and adds 0.12. The polar vibrations' mean frequency, weighted by what each adds and taken over inverse squares, is 178 cm⁻¹.", "Optical vibrations at Γ, without the longitudinal shift, run from 56 to 639 cm⁻¹, and number 105. The lowest one's kinetic energy is 53% Er, 21% Ba and 17% O, and the highest one's 99% O. With the field that a long polar wave brings, the polar vibrations reach 636 cm⁻¹ at most, so the highest frequency is still the 639 of one that isn't polar."]}, "run_times": {"this_calculation": ["Our DFT code, r²SCAN0 DFPT Γ-point phonons with their ground state (36 atoms, 8 k-points): 96 min on 16 vCPUs (AMD EPYC).", "Our DFT code, r²SCAN DFPT Γ-point phonons with their ground state, 2 runs (36 atoms): 4.3 min (8 k-points) and 7.9 min (24 k-points) on 16 vCPUs (AMD EPYC).", "Our DFT code, r²SCAN0 single point (36 atoms, 8 k-points): 83 s on 16 vCPUs (AMD EPYC).", "Our DFT code, r²SCAN0 DFPT permittivity and Born charges with their ground state (36 atoms, 8 k-points): 12 min on 16 vCPUs (AMD EPYC).", "Together these used 32 vCPU-hours."]}}